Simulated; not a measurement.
{"formula": "Y3Mg3Pt2Ga", "space_group": "P-62m", "property": "electric field gradients and quadrupole couplings", "method": {"name": "r²SCAN", "program": "dft", "known_error": "These runs use's own PAW data, which differ from the ground state's."}, "notes": ["The gradients are for atoms at rest. Vzz is the tensor's principal value of largest size. A coupling is the size of eQVzz/h, for the isotope's tabulated quadrupole moment Q (Stone, IAEA, INDC(NDS)-0833, 2021).", "Spin–orbit coupling is left out, which can move the gradients at and beside Pt. In our tests it moved some heavy elements' by next to nothing, and Bi's in Bi₂Se₃ by over half.", "We haven't compared a gradient at Pt with measurement, so the known error doesn't cover it."], "caution": "Some of these results are doubtful; see the notes after them.", "structure": {"cell": {"a": 7.397, "c": 4.107}, "sites": [["Y", "3f", 0.4177, 0, 0], ["Mg", "3g", 0.7517, 0, 0.5], ["Pt", "2d", "1/3", "2/3", 0.5], ["Ga", "1a", 0, 0, 0]], "relaxed_in": "r²SCAN", "starting_structure": "a calculated one from the Open Quantum Materials Database"}, "values": {"sites": {"Y": {"Vzz_1e21_V_per_m2": 5.6, "asymmetry": 0.61}, "Mg": {"Vzz_1e21_V_per_m2": 0.62, "asymmetry": 0.33, "isotope": "25Mg", "quadrupole_coupling_size_MHz": 3.0, "highest_NQR_line_MHz": 0.881}, "Pt": {"Vzz_1e21_V_per_m2": 18.4, "asymmetry": 0.0, "Vzz_axis": "along c"}, "Ga": {"Vzz_1e21_V_per_m2": null}}}, "ground_state": {"method": "r²SCAN", "program": "dft", "energy_above_hull_meV_per_atom": 58, "magnetic_order": "none"}, "notes_on_the_results": {"notes": ["In 10²¹ V/m², Vzz comes out as +0.1 (asymmetry 0.00) at Ga. That isn't given as a value, since it changes much with the k-points.", "By Löwdin's projections in the DFT code, Pt's d orbitals hold 9.15 electrons, and dxy + dx²−y² − (dxz + dyz)/2 − dz² is +0.04, with z along the axis of Vzz. These counts move charge from anions to cations, so they compare only between sites with like neighbours, and to about 0.03 electron. A positive imbalance makes Vzz more positive, but uneven p orbitals, which aren't counted, often outweigh it.", "The gradient at Pt is what is left of large parts that cancel.", "At Y and Mg, a coarser mesh of k-points may change the gradient by up to a quarter, or by 0.04 × 10²¹ V/m² where it is small."]}, "run_times": {"this_property": ["r²SCAN single point with electric field gradients (9 atoms, 2,420 k-points): 69 s on 4 vCPUs (Intel Xeon).", "r²SCAN single point with electric field gradients on a coarser k-mesh as a check (9 atoms, 1,296 k-points): 86 s on 4 vCPUs (Intel Xeon).", "r²SCAN single point (9 atoms, 588 k-points): 29 s on 4 vCPUs (AMD EPYC).", "Together these used 12 vCPU-minutes."]}}